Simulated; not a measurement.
{"formula": "Sc2VCo2", "space_group": "C2/c", "property": "magnetic ground state among collinear orders", "method": {"name": "r²SCAN", "program": "dft", "known_error": "On metals of V to Ni other than oxides and halides in our tests, it told rightly whether a magnet has a net moment or is an antiferromagnet in 82 of 96, made strong magnets' net moments 14% too large on average, and gave moments to 13 of 22 that have no magnetic order. Its competing phases and elements may have used any of our builds. Put on one zero, their energies agreed within 0.13 meV per atom in nine of ten, but about one magnetic run in fifty ended in another state."}, "notes": ["The moments are spins alone, and a site's is that within a sphere whose radius is about 0.4 of its atom's shortest bond.", "The polarisation is averaged over about 0.1 eV.", "Moments that are too large can reverse the polarisation's sign, as they do in iron.", "r²SCAN puts the magnetic metals Cr, Fe and Co too low in energy beside many of their compounds, so one that has been made can seem unstable, most of all where that element is among its competing phases.", "In our tests r²SCAN made most magnetic metals' net moments too large, a few by over half. A weak moment can be several times too large, and even a large one may not be real."], "caution": "Some of these results are doubtful; see the notes after them.", "structure": {"cell": {"a": 8.895, "b": 5.233, "c": 6.979, "beta": 101.59}, "sites": [["Sc", "8f", 0.1476, 0.1271, 0.1472], ["V", "4e", 0, 0.6053, 0.25], ["Co", "8f", 0.1368, 0.3594, 0.5005]], "relaxed_in": "r²SCAN", "starting_structure": "a calculated one from the Alexandria database"}, "values": {"magnetic_order": "ferrimagnetic", "kind_of_order_is_decided_in_this_method": false, "net_moment_μB_per_formula_unit": 0.03, "magnetisation_T": 0.004, "site_moments_μB": {"Sc": -0.06, "V": -0.65, "Co": 0.59}, "spin_polarisation_at_fermi_level_percent": 23, "list_of_orders": [{"order": "the ground state's order (spins opposed in all of the Co–V pairs at 2.32 Å, none of the Co–Co pairs at 2.32 Å, none at 2.84 Å and none of the V–V pairs at 3.66 Å)", "energy_meV_per_magnetic_atom": 0}, {"order": "spins opposed in 3/4 of the Co–V pairs at 2.32 Å, none of the Co–Co pairs at 2.32 Å, half at 2.84 Å and half of the V–V pairs at 3.66 Å (0.4 μB on V)", "energy_meV_per_magnetic_atom": 0.6}, {"order": "spins opposed in half of the Co–V pairs at 2.32 Å, none of the Co–Co pairs at 2.32 Å, none at 2.84 Å and none of the V–V pairs at 3.66 Å (0.5 μB on V and 0.3 to 0.6 μB on Co)", "energy_meV_per_magnetic_atom": 2.3}]}, "ground_state": {"method": "r²SCAN", "program": "dft", "energy_above_hull_meV_per_atom": 116}, "notes_on_the_results": {"notes": ["By their coarse meshes of k-points, the list's energies can be several meV off.", "The magnetic order is undecided, since the lowest states are too close to rank with confidence. One of them has a net moment of 0.5 μB per formula unit, and the values are for another. Spins are opposed in all of the Co–V pairs at 2.32 Å and in none of the Co–Co pairs at 2.84 Å. DFT often gives a metal weak moments that the real one lacks, so this one's may not be real.", "This is the lowest state found from 20 collinear starts. The list's distances and energies, per V or Co atom, are from rougher runs with fewer k-points, on the structure relaxed from parallel spins. Some spins of a parallel start turned over by themselves, so there is no relaxed parallel state to compare with. The list leaves out further states, from +3.0 up."]}}